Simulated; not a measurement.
{"material": "MoSeTe on Mo₀.₅W₀.₅Se₂", "family": "stacked monolayers of transition-metal dichalcogenides", "design": {"first": "Mo0.5W0.5Se2", "second": "MoSeTe"}, "what": "The band offsets of one monolayer on another. The barrier for an electron is the second sheet's conduction edge less the first's, and for a hole the first's valence edge less the second's. Where a sheet's two faces are of different elements, the one named last faces the other sheet. A polar sheet's free structure may be given either way up. No sheet's stability was tested. Structures are Cartesian, in Å.", "method": "Each free sheet is relaxed in r²SCAN+rVV10 within its structure type, after a rough relaxation in PBEsol. Its band edges against the vacuum are HSE06's, with r²SCAN's shift by spin–orbit coupling. A slightly strained common cell, relaxed in r²SCAN+rVV10, adds the dipole that joining makes. It stands for a twisted or incommensurate stack, on which the spacing and binding depend. The sheets' mixing of states and screening of each other are left out, as are excitons, and an alloy is one ordered cell. All is in VASP, without spin polarisation.", "check_against_measurements": {"summary": "Five measured barriers for electrons, all between dichalcogenides of Mo, W or Pt, were missed by 0.07 eV on average, and the difference between two that share a sheet by 0.13 eV, against 0.29 for predicting no change. Three are differences of excitons' energies that neglect their binding, so are probably too small (Baranowski 2017, Catanzaro 2023, Zhao 2024), one is converted from a valence offset (Li 2021, with Goryca 2019's gaps), and the only one from tunnelling spectra was missed by 0.26 eV (Zhang 2025). No polar sheet, no sheet of Zr, Hf or Pd, and no gap or binding energy was checked.", "properties": {"barrier for electrons": {"bar": "missed, with only five measured junctions and four independent changes, where it asks for six of each (their error in a change was 0.13 eV, against 0.29 for predicting none)", "least_change_taken_as_resolved": "0.3 eV"}}, "failed": {"barrier for holes": "an error in a change of 1.12 eV, against a bar of 0.35 and 1.07 for predicting no change, mostly through three doubtful measurements among nine"}}, "caution": "Some of these results are doubtful; see the notes after them.", "first": {"name": "Mo0.5W0.5Se2", "formula": "MoWSe4", "structure_type": "trigonal prisms, with the metals ordered in a 2×2 cell", "edges_against_the_facing_vacuum_eV": {"r2SCAN": {"valence": -5.431, "conduction": -3.841}, "HSE06": {"valence": -5.625, "conduction": -3.689}, "HSE06_with_spin_orbit_shift": {"valence": -5.459, "conduction": -3.7}}, "edges_in_this_cell's_zone": ["K", "K"], "gap_eV": 1.759, "least_direct_gap_eV": 1.759, "vacuum_rise_from_far_to_facing_side_eV": -0.0, "before_relaxing": {"symbols": ["Se", "Mo", "Se", "Se", "Mo", "Se", "Se", "W", "Se", "Se", "W", "Se"], "cell": [[6.7072, 0.0, 0.0], [-3.3536, 5.808606, 0.0], [0.0, 0.0, 17.349461]], "positions": [[-0.0, 1.936202, 7.0], [0.0, 0.0, 8.674731], [-0.0, 1.936202, 10.349461], [-1.6768, 4.840505, 7.0], [-1.6768, 2.904303, 8.674731], [-1.6768, 4.840505, 10.349461], [3.3536, 1.936202, 7.0], [3.3536, 0.0, 8.674731], [3.3536, 1.936202, 10.349461], [1.6768, 4.840505, 7.0], [1.6768, 2.904303, 8.674731], [1.6768, 4.840505, 10.349461]]}, "relaxed": {"symbols": ["Se", "Mo", "Se", "Se", "Mo", "Se", "Se", "W", "Se", "Se", "W", "Se"], "cell": [[6.614551, 0.000337, 0.0], [-3.306984, 5.727864, 0.0], [0.0, 0.0, 17.327171]], "positions": [[0.001063, 1.909902, 7.0], [0.004813, 0.002779, 8.663585], [0.001063, 1.909902, 10.327171], [-1.652429, 4.773834, 7.0], [-1.648679, 2.866711, 8.663585], [-1.652429, 4.773834, 10.327171], [3.306635, 1.909087, 7.002465], [-0.004978, 5.72499, 8.663585], [3.306635, 1.909087, 10.324706], [1.653143, 4.773019, 7.002465], [1.648514, 2.861058, 8.663585], [1.653143, 4.773019, 10.324706]]}}, "second": {"name": "MoSeTe", "formula": "MoTeSe", "structure_type": "trigonal prisms, like MoS₂", "edges_against_the_facing_vacuum_eV": {"r2SCAN": {"valence": -4.926, "conduction": -3.547}, "HSE06": {"valence": -5.104, "conduction": -3.388}, "HSE06_with_spin_orbit_shift": {"valence": -4.988, "conduction": -3.395}}, "edges_in_this_cell's_zone": ["K", "K"], "gap_eV": 1.592, "least_direct_gap_eV": 1.592, "vacuum_rise_from_far_to_facing_side_eV": -0.82, "before_relaxing": {"symbols": ["Se", "Mo", "Te"], "cell": [[3.3536, 0.0, 0.0], [-1.6768, 2.904303, 0.0], [0.0, 0.0, 17.613473]], "positions": [[-0.0, 1.936202, 7.0], [0.0, 0.0, 8.674731], [-0.0, 1.936202, 10.613473]]}, "relaxed": {"symbols": ["Se", "Mo", "Te"], "cell": [[3.423682, 0.0, 0.0], [-1.711841, 2.964995, 0.0], [0.0, 0.0, 17.458476]], "positions": [[-0.0, 1.976664, 7.0], [-0.0, 0.0, 8.606471], [-0.0, 1.976664, 10.458476]]}}, "alignment": "type II, with electrons in Mo₀.₅W₀.₅Se₂ and holes in MoSeTe, 1.37 eV apart", "barriers_from_first_into_second_eV": {"electron": 0.222, "hole": -0.389}, "stack": {"principal_strains": [[0.0084, 0.0083], [-0.0081, -0.0081]], "spacing_A": 3.739, "rigid_binding_meV_per_A2": 17.5, "rise_of_second_sheet_by_the_dipole_eV": -0.083, "before_relaxing": {"symbols": ["Se", "Mo", "Se", "Se", "Mo", "Se", "Se", "W", "Se", "Se", "W", "Se", "Se", "Mo", "Se", "Se", "Mo", "Se", "Se", "W", "Se", "Se", "W", "Se", "Se", "Mo", "Se", "Se", "Mo", "Se", "Se", "W", "Se", "Se", "W", "Se", "Se", "Mo", "Se", "Se", "Mo", "Se", "Se", "W", "Se", "Se", "W", "Se", "Se", "Mo", "Se", "Se", "Mo", "Se", "Se", "W", "Se", "Se", "W", "Se", "Se", "Mo", "Se", "Se", "Mo", "Se", "Se", "W", "Se", "Se", "W", "Se", "Se", "Mo", "Se", "Se", "Mo", "Se", "Se", "W", "Se", "Se", "W", "Se", "Se", "Mo", "Te", "Se", "Mo", "Te", "Se", "Mo", "Te", "Se", "Mo", "Te", "Se", "Mo", "Te", "Se", "Mo", "Te", "Se", "Mo", "Te", "Se", "Mo", "Te", "Se", "Mo", "Te", "Se", "Mo", "Te", "Se", "Mo", "Te", "Se", "Mo", "Te", "Se", "Mo", "Te", "Se", "Mo", "Te", "Se", "Mo", "Te", "Se", "Mo", "Te", "Se", "Mo", "Te", "Se", "Mo", "Te", "Se", "Mo", "Te", "Se", "Mo", "Te", "Se", "Mo", "Te", "Se", "Mo", "Te", "Se", "Mo", "Te", "Se", "Mo", "Te", "Se", "Mo", "Te", "Se", "Mo", "Te", "Se", "Mo", "Te"], "cell": [[17.645153, 0.0, 0.0], [-8.822031, 15.281844, 0.0], [0.0, 0.0, 24.214647]], "positions": [[-1.260321, 11.642247, 7.0], [-2.522103, 13.093428, 8.663585], [-1.260321, 11.642247, 10.327171], [1.890561, 10.550687, 7.0], [0.628778, 12.001868, 8.663585], [1.890561, 10.550687, 10.327171], [-3.780485, 9.461001, 7.002465], [1.262688, 8.73828, 8.663585], [-3.780485, 9.461001, 10.324706], [-0.629604, 8.36944, 7.002465], [-1.888193, 9.82984, 8.663585], [-0.629604, 8.36944, 10.324706], [5.041442, 9.459126, 7.0], [3.779659, 10.910308, 8.663585], [5.041442, 9.459126, 10.327171], [8.192323, 8.367566, 7.0], [6.930541, 9.818748, 8.663585], [8.192323, 8.367566, 10.327171], [2.521277, 7.27788, 7.002465], [7.56445, 6.555159, 8.663585], [2.521277, 7.27788, 10.324706], [5.672158, 6.18632, 7.002465], [4.413569, 7.646719, 8.663585], [5.672158, 6.18632, 10.324706], [11.343204, 7.276006, 7.0], [10.081422, 8.727187, 8.663585], [11.343204, 7.276006, 10.327171], [-3.151067, 6.184446, 7.0], [13.232303, 7.635627, 8.663585], [-3.151067, 6.184446, 10.327171], [8.823039, 5.094759, 7.002465], [13.866212, 4.372038, 8.663585], [8.823039, 5.094759, 10.324706], [11.973921, 4.003199, 7.002465], [10.715331, 5.463599, 8.663585], [11.973921, 4.003199, 10.324706], [-0.000186, 5.092885, 7.0], [-1.261969, 6.544067, 8.663585], [-0.000186, 5.092885, 10.327171], [3.150695, 4.001325, 7.0], [1.888913, 5.452506, 8.663585], [3.150695, 4.001325, 10.327171], [15.124802, 2.911639, 7.002465], [2.522822, 2.188918, 8.663585], [15.124802, 2.911639, 10.324706], [0.63053, 1.820079, 7.002465], [-0.628059, 3.280478, 8.663585], [0.63053, 1.820079, 10.324706], [6.301576, 2.909765, 7.0], [5.039794, 4.360946, 8.663585], [6.301576, 2.909765, 10.327171], [9.452457, 1.818204, 7.0], [8.190675, 3.269386, 8.663585], [9.452457, 1.818204, 10.327171], [3.781411, 0.728518, 7.002465], [8.824585, 0.005797, 8.663585], [3.781411, 0.728518, 10.324706], [-1.889739, 14.918802, 7.002465], [5.673703, 1.097358, 8.663585], [-1.889739, 14.918802, 10.324706], [12.603338, 0.726644, 7.0], [11.341556, 2.177825, 8.663585], [12.603338, 0.726644, 10.327171], [6.932189, 14.916928, 7.0], [14.492437, 1.086265, 8.663585], [6.932189, 14.916928, 10.327171], [1.261143, 13.827242, 7.002465], [6.304316, 13.104521, 8.663585], [1.261143, 13.827242, 10.324706], [4.412024, 12.735681, 7.002465], [3.153435, 14.196081, 8.663585], [4.412024, 12.735681, 10.324706], [-7.562083, 13.825368, 7.0], [8.821287, 15.276549, 8.663585], [-7.562083, 13.825368, 10.327171], [-4.411202, 12.733807, 7.0], [-5.672984, 14.184989, 8.663585], [-4.411202, 12.733807, 10.327171], [7.562905, 11.644121, 7.002465], [-5.039075, 10.9214, 8.663585], [7.562905, 11.644121, 10.324706], [10.713786, 10.552561, 7.002465], [9.455197, 12.01296, 8.663585], [10.713786, 10.552561, 10.324706], [14.034007, 0.169999, 17.214647], [15.014354, 1.867983, 15.608176], [14.034007, 0.169999, 13.756171], [11.09333, 5.263947, 17.214647], [12.073677, 6.961931, 15.608176], [11.09333, 5.263947, 13.756171], [11.093209, 1.867982, 17.214647], [12.073556, 3.565965, 15.608176], [11.093209, 1.867982, 13.756171], [2.271057, 13.753861, 17.214647], [12.073435, 0.17, 15.608176], [2.271057, 13.753861, 13.756171], [8.152653, 10.357895, 17.214647], [9.133, 12.055879, 15.608176], [8.152653, 10.357895, 13.756171], [8.152532, 6.96193, 17.214647], [9.132879, 8.659913, 15.608176], [8.152532, 6.96193, 13.756171], [8.152411, 3.565965, 17.214647], [9.132758, 5.263948, 15.608176], [8.152411, 3.565965, 13.756171], [8.15229, 0.169999, 17.214647], [9.132637, 1.867983, 15.608176], [8.15229, 0.169999, 13.756171], [5.211855, 12.055878, 17.214647], [6.192202, 13.753861, 15.608176], [5.211855, 12.055878, 13.756171], [5.211734, 8.659913, 17.214647], [6.192081, 10.357896, 15.608176], [5.211734, 8.659913, 13.756171], [5.211613, 5.263947, 17.214647], [6.19196, 6.961931, 15.608176], [5.211613, 5.263947, 13.756171], [5.211492, 1.867982, 17.214647], [6.191839, 3.565965, 15.608176], [5.211492, 1.867982, 13.756171], [-3.610661, 13.753861, 17.214647], [6.191718, 0.17, 15.608176], [-3.610661, 13.753861, 13.756171], [2.270936, 10.357895, 17.214647], [3.251283, 12.055879, 15.608176], [2.270936, 10.357895, 13.756171], [2.270815, 6.96193, 17.214647], [3.251162, 8.659913, 15.608176], [2.270815, 6.96193, 13.756171], [2.270693, 3.565965, 17.214647], [3.251041, 5.263948, 15.608176], [2.270693, 3.565965, 13.756171], [2.270572, 0.169999, 17.214647], [3.250919, 1.867983, 15.608176], [2.270572, 0.169999, 13.756171], [-0.669863, 12.055878, 17.214647], [0.310485, 13.753861, 15.608176], [-0.669863, 12.055878, 13.756171], [-0.669984, 8.659913, 17.214647], [0.310363, 10.357896, 15.608176], [-0.669984, 8.659913, 13.756171], [-0.670105, 5.263947, 17.214647], [0.310242, 6.961931, 15.608176], [-0.670105, 5.263947, 13.756171], [-0.670226, 1.867982, 17.214647], [0.310121, 3.565965, 15.608176], [-0.670226, 1.867982, 13.756171], [8.152774, 13.753861, 17.214647], [0.31, 0.17, 15.608176], [8.152774, 13.753861, 13.756171], [-3.610782, 10.357895, 17.214647], [-2.630435, 12.055879, 15.608176], [-3.610782, 10.357895, 13.756171], [-3.610903, 6.96193, 17.214647], [-2.630556, 8.659913, 15.608176], [-3.610903, 6.96193, 13.756171], [14.034128, 3.565965, 17.214647], [-2.630677, 5.263948, 15.608176], [14.034128, 3.565965, 13.756171], [-6.55158, 12.055878, 17.214647], [-5.571233, 13.753861, 15.608176], [-6.55158, 12.055878, 13.756171], [11.093451, 8.659913, 17.214647], [-5.571354, 10.357896, 15.608176], [11.093451, 8.659913, 13.756171]]}, "relaxed": {"symbols": ["Se", "Mo", "Se", "Se", "Mo", "Se", "Se", "W", "Se", "Se", "W", "Se", "Se", "Mo", "Se", "Se", "Mo", "Se", "Se", "W", "Se", "Se", "W", "Se", "Se", "Mo", "Se", "Se", "Mo", "Se", "Se", "W", "Se", "Se", "W", "Se", "Se", "Mo", "Se", "Se", "Mo", "Se", "Se", "W", "Se", "Se", "W", "Se", "Se", "Mo", "Se", "Se", "Mo", "Se", "Se", "W", "Se", "Se", "W", "Se", "Se", "Mo", "Se", "Se", "Mo", "Se", "Se", "W", "Se", "Se", "W", "Se", "Se", "Mo", "Se", "Se", "Mo", "Se", "Se", "W", "Se", "Se", "W", "Se", "Se", "Mo", "Te", "Se", "Mo", "Te", "Se", "Mo", "Te", "Se", "Mo", "Te", "Se", "Mo", "Te", "Se", "Mo", "Te", "Se", "Mo", "Te", "Se", "Mo", "Te", "Se", "Mo", "Te", "Se", "Mo", "Te", "Se", "Mo", "Te", "Se", "Mo", "Te", "Se", "Mo", "Te", "Se", "Mo", "Te", "Se", "Mo", "Te", "Se", "Mo", "Te", "Se", "Mo", "Te", "Se", "Mo", "Te", "Se", "Mo", "Te", "Se", "Mo", "Te", "Se", "Mo", "Te", "Se", "Mo", "Te", "Se", "Mo", "Te", "Se", "Mo", "Te", "Se", "Mo", "Te", "Se", "Mo", "Te", "Se", "Mo", "Te"], "cell": [[17.645153, 0.0, 0.0], [-8.822031, 15.281844, 0.0], [0.0, 0.0, 24.526954]], "positions": [[-1.260606, 11.641641, 7.000259], [-2.52371, 13.092735, 8.654819], [-1.263388, 11.640552, 10.306409], [1.890271, 10.550327, 7.0], [0.626986, 12.001525, 8.653285], [1.888271, 10.551465, 10.304146], [-3.780248, 9.461636, 7.003496], [1.262666, 8.739496, 8.651976], [-3.78034, 9.458179, 10.304728], [-0.629396, 8.370019, 7.002709], [-1.888233, 9.829452, 8.653226], [-0.629337, 8.367636, 10.300365], [5.041231, 9.458675, 7.000395], [3.77889, 10.910636, 8.653584], [5.040912, 9.461914, 10.30704], [8.192162, 8.367237, 7.00094], [6.930796, 9.819128, 8.655249], [8.192828, 8.367642, 10.311404], [2.521593, 7.2786, 7.002906], [7.565779, 6.556925, 8.655326], [2.522853, 7.280708, 10.300821], [5.672454, 6.18715, 7.003589], [4.414898, 7.648666, 8.653616], [5.674612, 6.189666, 10.306464], [11.34319, 7.27558, 7.000931], [10.081825, 8.726385, 8.655977], [11.343688, 7.272947, 10.312038], [-3.151281, 6.18385, 7.00061], [13.232383, 7.633576, 8.654787], [-3.149502, 6.180062, 10.308301], [8.82336, 5.09568, 7.004284], [13.866318, 4.371209, 8.654838], [8.824324, 5.095962, 10.31069], [11.974062, 4.003805, 7.003914], [10.716063, 5.463885, 8.655816], [11.974154, 4.002371, 10.309837], [-0.000366, 5.09207, 7.000728], [-1.261596, 6.542185, 8.653019], [0.002671, 5.091649, 10.306497], [3.150663, 4.0007, 7.000535], [1.88983, 5.451989, 8.653306], [3.153544, 4.003078, 10.308587], [15.125042, 2.912081, 7.003702], [2.524305, 2.18959, 8.655375], [15.126529, 2.910805, 10.307484], [0.630899, 1.820663, 7.003796], [-0.626996, 3.280647, 8.65473], [0.633027, 1.821263, 10.307197], [6.301301, 2.909316, 7.000975], [5.040576, 4.361366, 8.655041], [6.302871, 2.911187, 10.31261], [9.452112, 1.817606, 7.001114], [8.19051, 3.269287, 8.656231], [9.450957, 1.818233, 10.313838], [3.781581, 0.729159, 7.003728], [8.823526, 0.006792, 8.655461], [3.782555, 0.729594, 10.308562], [-1.889624, 14.91948, 7.003839], [5.673469, 1.098999, 8.655627], [-1.891685, 14.919653, 10.308057], [12.6031, 0.726141, 7.00103], [11.34078, 2.17681, 8.65623], [12.600903, 0.725798, 10.312319], [6.932198, 14.916466, 7.00091], [14.492029, 1.084989, 8.655991], [6.930865, 14.916879, 10.311686], [1.261207, 13.827992, 7.003593], [6.304223, 13.10595, 8.655344], [1.257708, 13.828149, 10.306176], [4.412301, 12.736628, 7.003764], [3.15243, 14.197342, 8.654894], [4.40922, 12.738385, 10.306239], [-7.562357, 13.824882, 7.001021], [8.821194, 15.275754, 8.656302], [-7.562075, 13.824413, 10.31188], [-4.411626, 12.733104, 7.0012], [-5.673566, 14.184489, 8.656126], [-4.412507, 12.731588, 10.310717], [7.563085, 11.644927, 7.003678], [-5.039009, 10.921741, 8.655291], [7.561924, 11.64638, 10.30781], [10.713955, 10.55322, 7.003822], [9.455076, 12.013743, 8.65577], [10.714338, 10.551749, 10.308244], [14.03377, 0.169901, 17.526349], [15.014054, 1.868539, 15.910614], [14.034431, 0.170307, 14.045256], [11.092774, 5.263817, 17.526175], [12.072602, 6.96269, 15.910954], [11.091976, 5.264712, 14.043799], [11.093225, 1.867932, 17.526132], [12.073134, 3.566623, 15.910583], [11.094096, 1.868971, 14.043462], [2.271432, 13.753729, 17.526526], [12.074367, 0.170597, 15.910644], [2.274486, 13.754229, 14.047667], [8.15228, 10.357815, 17.526432], [9.133094, 12.055792, 15.91012], [8.153229, 10.355703, 14.046165], [8.152417, 6.961826, 17.526229], [9.132398, 8.659496, 15.910595], [8.152006, 6.959388, 14.044683], [8.152563, 3.565648, 17.526187], [9.13228, 5.263475, 15.910297], [8.152733, 3.564722, 14.043494], [8.151885, 0.169818, 17.526267], [9.133375, 1.868052, 15.910345], [8.155294, 0.170857, 14.045134], [5.212012, 12.055852, 17.526514], [6.192873, 13.753904, 15.910628], [5.214039, 12.053889, 14.048046], [5.211991, 8.659621, 17.526655], [6.1925, 10.357067, 15.91126], [5.212195, 8.655832, 14.049486], [5.211203, 5.263572, 17.526527], [6.191821, 6.960388, 15.911481], [5.210581, 5.260392, 14.047525], [5.211374, 1.867708, 17.526243], [6.191875, 3.564724, 15.91079], [5.211855, 1.867137, 14.044846], [-3.610572, 13.753631, 17.526451], [6.192438, 0.169899, 15.910556], [-3.60847, 13.75558, 14.046589], [2.270632, 10.35774, 17.526853], [3.252707, 12.055924, 15.912197], [2.27344, 10.3566, 14.052605], [2.270737, 6.961676, 17.526852], [3.251529, 8.6589, 15.913251], [2.269369, 6.959843, 14.052776], [2.270782, 3.565479, 17.526577], [3.250475, 5.262503, 15.912179], [2.268022, 3.564625, 14.048405], [2.270126, 0.16972, 17.526415], [3.250751, 1.867171, 15.910709], [2.270135, 0.169992, 14.045687], [-0.669899, 12.055904, 17.526668], [0.312027, 13.754421, 15.911783], [-0.666273, 12.057965, 14.050248], [-0.669917, 8.659745, 17.526954], [0.311034, 10.358413, 15.913264], [-0.670205, 8.66192, 14.053396], [-0.670627, 5.263715, 17.52676], [0.309541, 6.961899, 15.913398], [-0.673654, 5.265142, 14.050688], [-0.670282, 1.86778, 17.526394], [0.309165, 3.565705, 15.911758], [-0.672625, 1.86865, 14.046522], [8.153014, 13.753645, 17.526346], [0.309751, 0.169904, 15.910115], [8.152916, 13.753239, 14.045281], [-3.611419, 10.357866, 17.52658], [-2.629781, 12.056758, 15.911696], [-3.60983, 10.36093, 14.04901], [-3.611169, 6.961959, 17.526532], [-2.631263, 8.660997, 15.912682], [-3.61316, 6.964896, 14.048465], [14.034254, 3.56575, 17.526376], [-2.632032, 5.264828, 15.911789], [14.031696, 3.568055, 14.045833], [-6.551757, 12.055868, 17.526299], [-5.571051, 13.753974, 15.910347], [-6.550885, 12.056817, 14.045378], [11.093447, 8.659816, 17.526381], [-5.571853, 10.358593, 15.910735], [11.09272, 8.660697, 14.045783]]}}, "notes_on_the_results": {"warnings": ["One barrier is too near zero for this method to settle the type of alignment."]}, "run_times": ["r²SCAN+rVV10 relaxation of a free sheet in VASP, on 5×5 k-points (12 atoms): 2,702 s on 16 vCPUs (Intel Xeon).", "r²SCAN and HSE06 bands of a free sheet in VASP, on 6×6 k-points (12 atoms): 463 s on 60 vCPUs (Intel Xeon).", "r²SCAN bands of a free sheet with spin–orbit coupling in VASP, on 6×6 k-points (12 atoms): 241 s on 60 vCPUs (Intel Xeon).", "r²SCAN+rVV10 relaxation of a free sheet in VASP, on 9×9 k-points (3 atoms): 276 s on 16 vCPUs (Intel Xeon).", "r²SCAN and HSE06 bands of a free sheet in VASP, on 18×18 k-points (3 atoms): 312 s on 16 vCPUs (Intel Xeon).", "r²SCAN bands of a free sheet with spin–orbit coupling in VASP, on 36×36 k-points (3 atoms): 416 s on 16 vCPUs (Intel Xeon).", "r²SCAN+rVV10 search for the stack's spacing in VASP, on 2×2 k-points (165 atoms): 14,879 s on 60 vCPUs (AMD EPYC).", "r²SCAN+rVV10 relaxation of the stack in VASP, on 2×2 k-points (165 atoms): 12,412 s on 60 vCPUs (Intel Xeon).", "r²SCAN+rVV10 energy and dipole of the stack in VASP, on 2×2 k-points (165 atoms): 11,678 s on 60 vCPUs (Intel Xeon).", "r²SCAN+rVV10 energy and dipole of the stack's lower sheet in VASP, on 2×2 k-points (84 atoms): 5,753 s on 60 vCPUs (Intel Xeon).", "r²SCAN+rVV10 energy and dipole of the stack's upper sheet in VASP, on 2×2 k-points (81 atoms): 3,788 s on 60 vCPUs (Intel Xeon)."]}